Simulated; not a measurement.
{"formula": "EuRe2O8", "space_group": "P-3m1", "property": "electric field gradients and quadrupole couplings", "method": {"name": "r²SCAN+rVV10", "program": "dft", "known_error": "In our tests on 74 crystals, none a known magnet or with a U, 83 quadrupole couplings lay typically 10% from the measured ones, but small ones can be far off, and in four salts with nearly degenerate d orbitals Fe's Mössbauer splittings were mostly 1.6 to 3 times too large."}, "notes": ["The gradients are for atoms at rest. Vzz is the tensor's principal value of largest size. A coupling is the size of eQVzz/h, for the isotope's tabulated quadrupole moment Q (Stone, IAEA, INDC(NDS)-0833, 2021). A site's number counts its element's sites in the structure's order. The gradients are calculated with harder PAW data than usual, which can change the gradients at elements other than Re by about a tenth.", "Spin–orbit coupling is left out, which can move the gradients at and beside Eu and Re. In our tests it moved some heavy elements' by next to nothing, and Bi's in Bi₂Se₃ by over half.", "We haven't compared a gradient at Eu with measurement, so the known error doesn't cover it.", "The gradients are those of the magnetic state, whose order, uneven filling of the orbitals or slight distortion can give a site a gradient or an asymmetry that the structure's symmetry forbids. Where it makes a site's atoms differ, the largest is given. An NQR line leaves out the hyperfine field of that order, which would split it.", "The remaining notes are on the crystal's structure and ground state.", "r²SCAN can make the volume of a compound of divalent Eu 5% too small.", "r²SCAN puts europium's filled 4f states too high, so the real gap may be much wider than r²SCAN's.", "r²SCAN+rVV10 can choose the wrong magnetic order, or give one to a crystal that really has none."], "caution": "The crystal's structure or ground state is in some doubt; see the notes after the results.", "values": {"sites": {"Eu": {"Vzz_1e21_V_per_m2": 10.2, "asymmetry": 0.0, "isotope": "151Eu", "quadrupole_coupling_size_MHz": 222, "highest_NQR_line_MHz": 66.7}, "Re": {"Vzz_1e21_V_per_m2": 12.6, "asymmetry": 0.0, "Vzz_axis": "along c (towards a neighbouring O)", "isotope": "187Re", "quadrupole_coupling_size_MHz": 593, "highest_NQR_line_MHz": 178}, "O1": {"Vzz_1e21_V_per_m2": 2.42, "asymmetry": 0.0, "isotope": "17O", "quadrupole_coupling_size_MHz": 1.5, "highest_NQR_line_MHz": 0.45}, "O2": {"Vzz_1e21_V_per_m2": 3.48, "asymmetry": 0.3, "isotope": "17O", "quadrupole_coupling_size_MHz": 2.16, "highest_NQR_line_MHz": 0.636}}}, "structure": {"cell": {"a": 6.465, "c": 4.835}, "sites": [["Eu", "1a", 0, 0, 0], ["Re", "2d", "1/3", "2/3", 0.3632], ["O", "2d", "1/3", "2/3", 0.7175], ["O", "6i", 0.1852, 0.8148, 0.2553]], "relaxed_in": "r²SCAN+rVV10", "starting_structure": "a calculated one from the Materials Project"}, "ground_state": {"method": "r²SCAN+rVV10", "program": "dft", "energy_above_hull_meV_per_atom": 2, "magnetic_order": "ferromagnetic", "kind_of_order_is_decided_in_this_method": false}, "notes_on_the_results": {"notes": ["By Löwdin's projections, Re's d orbitals hold 4.60 electrons, and dxy + dx²−y² − (dxz + dyz)/2 − dz² is −0.01, with z along the axis of Vzz. These counts move charge from anions to cations, so they compare only between sites with like neighbours, and to about 0.03 electron. A positive imbalance makes Vzz more positive, but uneven p orbitals, which aren't counted, often outweigh it.", "The remaining notes are on the crystal's structure and ground state.", "The crystal's relaxation began in space group P-3 with 11 atoms in the primitive cell, and ended within 0.03 Å of the higher symmetry of space group P-3m1.", "The magnetic order is undecided, since the lowest states are too close to rank with confidence."]}, "run_times": {"this_property": ["r²SCAN+rVV10 single point with electric field gradients, 2 runs (11 atoms, spin-polarised, 800 eV cutoff): 54 s (576 k-points) and 88 s (1,300 k-points) on 16 vCPUs (AMD EPYC).", "r²SCAN+rVV10 single point (11 atoms, 576 k-points, spin-polarised): 21 s on 16 vCPUs (AMD EPYC).", "Together these used 43 vCPU-minutes."]}}